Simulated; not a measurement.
{"formula": "Y2NCl3", "space_group": "C2/m", "property": "electric field gradients and quadrupole couplings", "method": {"name": "r²SCAN", "program": "dft", "known_error": "In our tests on 74 crystals, 83 quadrupole couplings of various elements lay typically 10% from the measured ones, and within 25% four times in five, though small ones can be far off."}, "notes": ["The gradients are for atoms at rest. Vzz is the tensor's principal value of largest size. A coupling is the size of eQVzz/h, for the isotope's tabulated quadrupole moment Q (Stone, IAEA, INDC(NDS)-0833, 2021). A site's number counts its element's sites in the structure's order.", "The remaining notes are on the crystal's structure and ground state.", "The gap of a halide in r²SCAN is typically 25 to 35% too narrow, by our tests."], "caution": "Some of these results are doubtful; see the notes after them.", "values": {"sites": {"Y1": {"Vzz_1e21_V_per_m2": 10.1, "asymmetry": 0.59}, "Y2": {"Vzz_1e21_V_per_m2": -9.32, "asymmetry": 0.98}, "N": {"Vzz_1e21_V_per_m2": 1.7, "asymmetry": 0.38, "isotope": "14N", "quadrupole_coupling_size_MHz": 0.841, "highest_NQR_line_MHz": 0.711}, "Cl1": {"Vzz_1e21_V_per_m2": -2.82, "asymmetry": 0.43, "Vzz_axis": "at 62° to its shortest bond (to Y)", "isotope": "35Cl", "quadrupole_coupling_size_MHz": 5.57, "highest_NQR_line_MHz": 2.87}, "Cl2": {"Vzz_1e21_V_per_m2": 3.58, "asymmetry": 0.04, "Vzz_axis": "at 54° to its shortest bond (to Y)", "isotope": "35Cl", "quadrupole_coupling_size_MHz": 7.08, "highest_NQR_line_MHz": 3.54}, "Cl3": {"Vzz_1e21_V_per_m2": 2.46, "asymmetry": 0.23, "Vzz_axis": "along c", "isotope": "35Cl", "quadrupole_coupling_size_MHz": 4.85, "highest_NQR_line_MHz": 2.45}}}, "structure": {"cell": {"a": 15.833, "b": 3.828, "c": 10.555, "beta": 120.33}, "sites": [["Y", "4i", 0.0872, 0, 0.454], ["Y", "4i", 0.3634, 0, 0.2075], ["N", "4i", 0.0761, 0, 0.6567], ["Cl", "4i", 0.1637, 0, 0.0131], ["Cl", "4i", 0.2743, 0, 0.3852], ["Cl", "4i", 0.4497, 0, 0.7532]], "relaxed_in": "r²SCAN", "starting_structure": "a measured one from the Crystallography Open Database"}, "ground_state": {"method": "r²SCAN", "program": "dft", "energy_above_hull_meV_per_atom": 0, "magnetic_order": "none"}, "notes_on_the_results": {"notes": ["By Löwdin's projections, Cl1's p orbital along the axis of Vzz holds 1.87 electrons, and the two across it 1.81 each on average; Cl2's p orbital along the axis of Vzz holds 1.79 electrons, and the two across it 1.83 each on average; Cl3's p orbital along the axis of Vzz holds 1.79 electrons, and the two across it 1.82 each on average. These counts move charge from anions to cations, so they compare only between sites with like neighbours, and to about 0.03 electron. In our tests an imbalance of under 0.2 electron followed the gradient poorly.", "Where the asymmetry is near 1, Vzz's sign and axis say little.", "The remaining notes are on the crystal's structure and ground state.", "Its volume ends 5% larger than in the measured structure from which it began, which is beyond the usual error."]}, "run_times": {"this_property": ["r²SCAN single point with electric field gradients (12 atoms, 144 k-points): 14 s on 4 vCPUs (AMD EPYC).", "r²SCAN single point (12 atoms, 144 k-points): 18 s on 4 vCPUs (AMD EPYC).", "Together these used 2.1 vCPU-minutes."]}}